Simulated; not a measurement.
{"formula": "SrBiO2(NO3)", "space_group": "Cm", "property": "Pockels effect", "method": {"name": "r²SCAN perturbation theory for χ⁽²⁾, the Raman tensors, the Born charges and the vibrations at Γ, in a clamped cell at 0 K and at low optical frequency", "program": "The DFT code, with our own scripts for combining those by Veithen, Gonze and Ghosez's formula", "known_error": "In our tests on ten bulk crystals with gaps over 1.5 eV in r²SCAN, a main entry was typically 16% from the measured one and 0.6 to 1.3 times it, but three or four times off against films of AlN and GaN, and other entries were rougher."}, "notes": ["r is in Voigt's notation, with x, y and z along a, b and c. Symmetry gives the entries that aren't listed, and all change sign in the inverted crystal.", "Each largest value is over all polarisations of the light and directions of the field. The field's sense, which isn't given, is the one that makes r positive, and its parts' signs follow that.", "A field E changes the refractive index n by −n³rE/2.", "The electrons' and the ions' parts are given for the six largest entries only.", "Where a cation has a lone pair, as Pb, Bi and Sn can, r²SCAN can greatly overstate the polar distortion, as it did in PbTiO₃ and Sn₂P₂S₆.", "The tests that give the known error had no compound of Bi.", "The values leave out spin–orbit coupling."], "caution": "The crystal's structure or ground state is in some doubt; see the notes after the results.", "values": {"largest_r_pm_per_V": 2.05, "largest_n3r_pm_per_V": 12.9, "largest_n3r_over_the_permittivity_along_the_field_pm_per_V": 1.3, "of_the_largest_r": {"light_polarised": "along b", "field": "at θ = 71° from z and φ = 180° from x", "electrons_part_pm_per_V": -0.52, "ions_part_pm_per_V": 2.57, "clamped_permittivity_along_the_field": 12.5, "vibrations_that_give_most": [{"frequency_cm-1": 78, "part_pm_per_V": 1.35, "kinetic_energy": "54% on O, 28% on Bi and 12% on N"}, {"frequency_cm-1": 122, "part_pm_per_V": 0.57, "kinetic_energy": "51% on O, 37% on Sr and 10% on N"}, {"frequency_cm-1": 129, "part_pm_per_V": 0.34, "kinetic_energy": "91% on O"}]}, "of_the_largest_n3r_over_the_permittivity": {"light_polarised": "at θ = 65° from z and φ = 65° from x", "field": "at θ = 77° from z and φ = 113° from x", "refractive_index": 1.844, "r_pm_per_V": 1.71, "electrons_part_pm_per_V": 0.84, "ions_part_pm_per_V": 0.87, "clamped_permittivity_along_the_field": 8.22, "vibrations_that_give_most": [{"frequency_cm-1": 66, "part_pm_per_V": 1.47, "kinetic_energy": "89% on O"}, {"frequency_cm-1": 104, "part_pm_per_V": -0.97, "kinetic_energy": "69% on O and 14% on Sr"}]}, "r_pm_per_V": {"r21": -1.95, "r42": 1.17, "r33": -0.93, "r23": 0.66, "r62": 0.61, "r13": 0.38, "r53": 0.37, "r51": -0.36, "r31": 0.24, "r11": -0.04}, "electrons_parts_pm_per_V": {"r21": 0.83, "r42": 0.9, "r33": 0.22, "r23": 0.84, "r62": 0.77, "r13": 0.09}, "ions_parts_pm_per_V": {"r21": -2.78, "r42": 0.27, "r33": -1.14, "r23": -0.18, "r62": -0.15, "r13": 0.29}, "refractive_indices_for_light_polarised": {"at θ = 2° from z and φ = 0° from x": 1.789, "along b": 1.844, "at θ = 88° from z and φ = 180° from x": 1.924}}, "structure": {"cell": {"a": 5.688, "b": 14.468, "c": 5.83, "beta": 90.49}, "sites": [["Sr", "4b", 0, 0.1569, 0], ["Bi", "4b", -0.0013, 0.3187, 0.4971], ["N", "2a", 0.479, 0, 0.0293], ["N", "2a", 0.9817, 0, 0.5257], ["O", "2a", 0.0501, 0, 0.7326], ["O", "2a", 0.2827, 0, 0.1253], ["O", "4b", 0.0749, 0.4246, 0.9819], ["O", "4b", 0.2475, 0.2484, 0.7278], ["O", "4b", 0.2476, 0.2493, 0.2672], ["O", "4b", 0.4475, 0.4249, 0.4265]], "relaxed_in": "r²SCAN", "starting_structure": "a calculated one from the Alexandria database"}, "ground_state": {"method": "r²SCAN", "program": "dft", "energy_above_hull_meV_per_atom": 0, "magnetic_order": "none"}, "notes_on_the_results": {"notes": ["The electrons' response keeps r²SCAN's own gap, which is about 2.4 eV on its k-mesh, though a mesh can miss the band edges. The cell is clamped, as above its acoustic resonances, so the part that a piezoelectric strain adds is left out.", "An assumed error of 0.06 eV/Å² in the force constants could change the largest r by about 0.23 pm/V.", "The product n³r is largest for about the same light and field as r.", "An assumed error of 0.06 eV/Å² in the force constants could change the r in the largest n³r over the permittivity by about 0.58 pm/V.", "The remaining notes are on the crystal's structure and ground state.", "Learned potentials relaxed some other structures of this formula and put them higher, and DFT didn't calculate them, so one may still be lower.", "Without spin–orbit coupling, a wide gap in r²SCAN of an oxide of Bi is typically within about 10% of the measured edge of absorption."]}, "run_times": {"this_property": ["r²SCAN DFPT Raman tensors and χ⁽²⁾ with their ground state (16 atoms, 4×4×4 k-mesh, further k-points of its own for the field's response): 53 s on 16 vCPUs (AMD EPYC).", "r²SCAN DFPT Γ-point phonons, permittivity and Born charges with their ground state (16 atoms, 72 k-points, further k-points of its own for the field's response): 75 s on 16 vCPUs (Intel Xeon).", "Together these used 34 vCPU-minutes."]}}